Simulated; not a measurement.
{"formula": "ThAsSe", "space_group": "P4/nmm", "property": "electric field gradients and quadrupole couplings", "method": {"name": "r²SCAN", "program": "dft", "known_error": "In our tests on 74 crystals, 83 quadrupole couplings of various elements lay typically 10% from the measured ones, and within 25% four times in five, though small ones can be far off."}, "notes": ["The gradients are for atoms at rest. Vzz is the tensor's principal value of largest size. A coupling is the size of eQVzz/h, for the isotope's tabulated quadrupole moment Q (Stone, IAEA, INDC(NDS)-0833, 2021).", "Spin–orbit coupling is left out, which can move the gradients at and beside Th. In our tests it moved some heavy elements' by next to nothing, and Bi's in Bi₂Se₃ by over half.", "We haven't compared a gradient at Th with measurement, so the known error doesn't cover it."], "caution": "Some of these results are doubtful; see the notes after them.", "values": {"sites": {"Th": {"Vzz_1e21_V_per_m2": -7.6, "asymmetry": 0.0, "isotope": "229Th", "quadrupole_coupling_size_MHz": 572, "highest_NQR_line_MHz": 172}, "As": {"Vzz_1e21_V_per_m2": -20.2, "asymmetry": 0.0, "Vzz_axis": "along c", "isotope": "75As", "quadrupole_coupling_size_MHz": 152, "highest_NQR_line_MHz": 75.9}, "Se": {"Vzz_1e21_V_per_m2": -5.19, "asymmetry": 0.0}}}, "structure": {"origin_choice": 2, "cell": {"a": 4.147, "c": 8.523}, "sites": [["Th", "2c", 0.25, 0.25, 0.2623], ["As", "2a", 0.75, 0.25, 0], ["Se", "2c", 0.25, 0.25, 0.6309]], "relaxed_in": "r²SCAN", "starting_structure": "a calculated one from the Materials Project"}, "ground_state": {"method": "r²SCAN", "program": "dft", "energy_above_hull_meV_per_atom": 13, "magnetic_order": "none"}, "notes_on_the_results": {"notes": ["By Löwdin's projections, As's p orbital along the axis of Vzz holds 1.33 electrons, and the two across it 1.08 each on average. These counts move charge from anions to cations, so they compare only between sites with like neighbours, and to about 0.03 electron. In our tests such counts followed large changes of a gradient, but not always those of about 10%.", "At Th and Se, a coarser mesh of k-points may change the gradient by up to a quarter, or by 0.04 × 10²¹ V/m² where it is small.", "The remaining notes are on the crystal's structure and ground state.", "An estimate puts this formula's other structure higher. It rests on a stored DFT result in the DFT code's r²SCAN+rVV10, shifted by a fit to the scale of the DFT code's r²SCAN. Only the shift depends on a structure that a learned potential relaxed."]}, "run_times": {"this_property": ["r²SCAN single point with electric field gradients (6 atoms, 2,700 k-points): 10 s on 16 vCPUs (AMD EPYC).", "r²SCAN single point with electric field gradients (6 atoms, 1,210 k-points): 21 s on 4 vCPUs (AMD EPYC).", "r²SCAN single point (6 atoms, 576 k-points): 20 s on 4 vCPUs (AMD EPYC).", "Together these used 5.4 vCPU-minutes."]}}